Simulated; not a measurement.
{"formula": "EuS", "space_group": "Fm-3m", "property": "relaxed structure and ground state", "method": {"name": "PBEsol", "program": "VASP 6.6.1", "in_general": "The crystal is relaxed with density functional theory in VASP, a plane-wave PAW code, using PBEsol, a GGA functional, with spin. DFT starts from a learned potential's guess (PET-MAD or PET-OMat) where that lies near the starting structure, and from the starting structure too where the guess goes far. A few collinear magnetic orders are tried wherever a moment survives, and the relaxation keeps the starting symmetry unless such an order lowers it. All this is at 0 K, for perfectly ordered crystals, without zero-point energy, spin–orbit coupling, a Hubbard U or long-range dispersion forces. VASP gives the energies, forces and stresses, and our own optimiser moves the atoms and the cell, with the stress corrected for the finite cutoff.", "caveats": ["The ground state's runs didn't search the filling of the open d or f shell, so a state of lower energy, perhaps with a gap, may have been missed."]}, "notes": ["Eu's 4f electrons are in the valence. Functionals often place such levels poorly, and we haven't tested PBEsol on them."], "structure": {"cell": {"a": 5.717}, "sites": [["Eu", "4a", 0, 0, 0], ["S", "4b", 0.5, 0.5, 0.5]], "relaxed_in": "PBEsol", "starting_structure": "a measured one from the Crystallography Open Database", "before_relaxation": {"space_group": "Fm-3m", "cell": {"a": 5.969}, "sites": [["Eu", "4a", 0, 0, 0], ["S", "4b", 0.5, 0.5, 0.5]]}}, "values": {"volume_Å3_per_atom": 23.36, "density_g_per_cm3": 6.54, "formation_energy_eV_per_atom": -2.256, "band_gap_eV": 0.0, "magnetic_order": "ferromagnetic", "net_spin_moment_μB_per_formula_unit": 6.91, "largest_atomic_spin_moment_μB": 6.64}, "measured": ["Measured at an unlisted temperature: a = 5.969 Å (Nowacki, Zeitschrift für Kristallographie, 1938; COD 8104348). Cells that old were often given in kX units, and so may be 0.2% too short. The relaxed volume is 12.1% smaller."], "notes_on_the_results": {"notes": ["Relaxed EuS: space group Fm-3m, 2 atoms in the primitive cell, 23.36 Å³ per atom, 6.54 g/cm³", "Neighbours: Eu has 6 S at 2.86 Å [EuS₆ octahedron]. S has 6 Eu at 2.86 Å.", "Formation energy: −2.256 eV per atom, from hcp Eu (space group P6_3/mmc, ferromagnetic in PBEsol; PBEsol puts this form 12 meV per atom lower than bcc Eu) and orthorhombic S₈ (space group Fddd).", "Magnetism: ferromagnetic, with a net moment of 6.91 μB per formula unit (μ₀M = 1.724 T). The pairs that S bridges at over 140° are Eu–S–Eu at 5.72 Å (180°). The moments within atomic spheres, whose radii are about 0.4 of each atom's shortest bond and so grow with it, are Eu 6.64, S −0.06 μB.", "This is the lowest state found from five collinear starts. On the structure relaxed from parallel spins, rougher runs with fewer k-points give the states these energies in meV per Eu, by the share of Eu–Eu pairs that are opposed: parallel, 0; 1/3 at 4.04 Å and 1/3 at 5.71 Å, +14.9; 2/3 at 4.04 Å and none at 5.71 Å, +24; half at 4.04 Å and all at 5.71 Å, +34. With each relaxed and with the full k-points, the best other state of short period lies 23 meV per Eu higher. An order that turns over less often, as with two layers up and two down, or unevenly, as with one spin in four, lies closer to parallel spins, at +13.6 meV per Eu with the full k-points, but isn't counted as the best other state. The list leaves out further states, from +36 up.", "Band gap (PBEsol): none, so it is a metal. The density of states at the Fermi level, averaged over about 0.1 eV, is 0.66 per eV per atom. Its spin polarisation is 79%, in favour of the majority spin."]}, "run_times": {"this_calculation": ["VASP, PBEsol single point, 7 runs (spin-polarised): from 9 s (2 atoms, 5×5×5 k-mesh, light settings) to 3.5 min (8 atoms, 864 k-points) on 16 vCPUs, summing to 7.7 min.", "The learned potential PET-OMat, finite-difference Hessian to precondition DFT's relaxation, 6 runs: from 6 s (2 atoms) to 11 s (8 atoms) on 4 vCPUs (AMD EPYC), summing to 48 s.", "VASP, PBEsol relaxation, 6 runs (spin-polarised, 3 steps): from 57 s (2 atoms, 1,024 k-points) to 3.4 min (4 atoms, 1,728 k-points) on 16 vCPUs, summing to 11 min.", "VASP, PBEsol single point with band energies (2 atoms, 3,456 k-points, bands at 96 k-points, spin-polarised): 40 s on 16 vCPUs (Intel Xeon).", "Together these used 5.3 vCPU-hours."]}}